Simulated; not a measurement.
{"material": "TiSi on AlGaAs₂(110)", "family": "semiconductors under one contact", "design": {"semiconductor": "AlGaAs2", "face": "(110)", "contact": "TiSi"}, "name": "TiSi on AlGaAs₂(110)", "semiconductor": "AlGaAs2", "semiconductor_face": "(110)", "contact": "TiSi", "contact_structure": "FeB type", "contact_space_group": "Pnma", "spin": "none, so any magnetic order is left out", "terminating_element": null, "segregated_element": null, "method": "Periodic cells of alternating semiconductor and contact, each with two interfaces and its own orientation of the contact, which takes the strain. The learned potential PET-MAD chose each cell's endings and arrangement. Our DFT code then relaxed all but the semiconductor's middle in r²SCAN (PAW, 480 eV). A barrier joins r²SCAN's Fermi level to the bulk's HSE06 band edges through the electrostatic potential in that middle, with spin–orbit coupling in the valence edge. It and the interface energy are means of the cell's two interfaces. The interface energy is against the bulk semiconductor and the strained contact, whose strain energy is the learned potential's, at the chemical potentials given, which are in the middle of any range that is left free, and against the pure element for any added atoms. That with no reservoir has each cell at the potentials that favour it least, of those that the two crystals allow with the difference between the two mixed elements held as given. A relaxation has settled once its forces are under 0.12 eV/Å and the next step promises under 0.03 eV, or once they are under 0.35 eV/Å and two steps have gained under 0.03 eV.", "check_against_measurements": {"summary": "The calculated electron barriers were compared with 84 published values, for cleanly laid metals and a few silicides on 16 semiconductors, and their difference between two semiconductors under one contact was 0.42 eV off (root mean square), or 0.38 eV without two partly finished cases. Diamond, SiC, GaN and ZnO were then set aside, as their barriers had been 0.6 to 1.2 eV off in separate checks of changing the contact, and on the other eleven it was 0.30 eV off, against 0.58 eV for predicting none, with barriers that were 0.16 eV too low on average, and nearly 0.4 eV on ZnS, ZnTe and CdTe. The difference between two contacts on one III–V crystal was worse than predicting none, and so was that between two nitrides or other such compounds on Si or Ge. On Ge, counting a later comparison, six of the seven contacts that were calculated under 0.35 eV measure 0.49 to 0.60. The ordered alloys, InAs, GaSb, AlSb, AlP, BP, BAs, BeTe, CdSe, the polar faces of CdS, compound contacts on any of these but Si and Ge, hole barriers, interface energies and the effect of changing the face are unchecked.", "properties": {"electron barrier": {"bar": "missed, with an error in a change of 0.42 eV, against a bar of 0.40 and 1.50 for predicting no change, once two partly finished cases are counted", "least_change_taken_as_resolved": "0.45 eV"}}, "failed": {"a barrier's change between two contacts on one III–V crystal": "an error in a change of 0.22 eV, against a bar of 0.40 and 0.17 for predicting no change", "a barrier's change between two nitrides or other such compounds on Si or Ge": "an error in a change of 0.36 eV, against a bar of 0.40 and 0.26 for predicting no change"}}, "notes": ["arsenic's chemical potential is against its layers as r²SCAN relaxed them, which lie much further apart than in grey arsenic", "every interface is clean and at 0 K; the search lets the outer 3 to 4 Å of each crystal mix, which for a reactive metal can take up most or all of the contact, as that may be only 11 Å thick", "the search is short and can miss the lowest arrangement, and the barriers have no image lowering or band bending", "the k-mesh is shifted to leave out the zone's centre, so states at a band's very edge aren't sampled; a negative barrier means that the Fermi level lies in the band, and its size is rough", "VASP supplied the band edges' small steps from the k-mesh to the true extrema, and the spin–orbit shift", "the two mixed elements' chemical potentials differ as the energies of formation of AlAs and GaAs do, or as nearly as the contact allows", "AlGaAs₂ is an ordered crystal, which stands for the alloy with equal parts", "a parent compound's calculated gap is 0.2 to 0.4 eV too narrow, so this crystal's is probably narrower than the real alloy's"], "caution": "Some of these results are doubtful; see the notes after them.", "electron_barrier_eV": 0.86, "hole_barrier_eV": 0.88, "hse06_band_gap_eV": 1.74, "interface_energy_J_per_m2": 1.15, "interface_energy_with_no_reservoir_J_per_m2": 1.91, "values_are": "means over the cells", "cells_without_a_result": 0, "barrier_standard_error_eV": 0.1, "barrier_standard_error_is": "from the 0.14 eV by which such a contact's cells usually scatter", "chemical_potentials_against_the_elements_eV": {"Al": -0.79, "Ga": -0.45, "As": -0.45, "Ti": -0.8, "Si": -0.8}, "cells": [{"contact_face": "(100)", "contact_strains_percent": [-1.5, -4.4], "area_angstrom2": 68.3, "formula": "Al18As43Ga22Si32Ti41", "electron_barrier_eV": 0.84, "hole_barrier_eV": 0.9, "interface_energy_J_per_m2": 1.09, "rough_electron_barriers_at_the_semiconductors_upper_and_lower_faces_from_the_field_in_its_middle_eV": [0.95, 0.73], "depth_of_the_deepest_atom_whose_bonding_differs_from_the_bulks_angstrom": 4.0, "k_mesh": [4, 4, 1], "largest_force_eV_per_angstrom": 0.048, "relaxation_settled": true, "thickest_mixed_layer_angstrom": 1.0, "contact_atoms": 73, "contact_atoms_over_3.6_angstrom_from_the_semiconductors": 52, "structure_from_the_learned_potential": {"lattice_angstrom": [[4.015, 5.667, 0.0], [-8.029, 5.667, 0.0], [4.765, -0.647, 42.866]], "species": ["Si", "Si", "Si", "Si", "Si", "Si", "Si", "Si", "Ti", "Ti", "Ti", "Ti", "Ti", "Ti", "Ti", "Ti", "As", "Ga", "As", "Ga", "As", "As", "Ga", "Ga", "Al", "As", "Al", "Al", "As", "As", "As", "As", "As", "Ga", "Ga", "Ga", "Al", "Al", "Al", "As", "As", "As", "Ga", "As", "Ga", "As", "Ga", "As", "Al", "Al", "Al", "As", "As", "As", "Ga", "As", "Ga", "As", "Ga", "As", "Al", "Al", "Al", "As", "As", "As", "Ga", "As", "Ga", "As", "Ga", "As", "Al", "Al", "Al", "As", "As", "As", "Ga", "As", "Ga", "As", "Ga", "As", "As", "As", "As", "Al", "Al", "Al", "Ga", "Ga", "Ga", "As", "Ti", "As", "As", "As", "As", "As", "Ti", "Ti", "Ti", "Ti", "Ti", "Ti", "Ti", "Ti", "Si", "Si", "Si", "Si", "Si", "Si", "Si", "Si", "Ti", "Ti", "Ti", "Ti", "Ti", "Ti", "Ti", "Ti", "Si", "Si", "Si", "Si", "Si", "Si", "Si", "Si", "Ti", "Ti", "Ti", "Ti", "Ti", "Ti", "Ti", "Ti", "Si", "Si", "Si", "Si", "Si", "Si", "Si", "Si", "Ti", "Ti", "Ti", "Ti", "Ti", "Ti", "Ti", "Ti"], "cartesian_positions_angstrom": [[-7.221, 5.82, -18.366], [-5.235, 8.648, -18.357], [-1.189, 5.793, -18.304], [-3.184, 2.935, -18.294], [-1.394, 8.054, -17.761], [0.596, 2.419, -17.764], [-3.421, 5.195, -17.737], [2.621, 5.281, -17.736], [-3.319, 9.408, -16.953], [-5.345, 6.582, -16.866], [-1.28, 3.782, -16.796], [0.694, 6.581, -16.704], [1.765, 3.752, -15.995], [-2.318, 6.537, -15.973], [-0.215, 0.956, -15.91], [-4.281, 3.63, -15.904], [-6.264, 4.951, -15.02], [-4.122, 8.029, -14.912], [-2.08, 2.422, -14.762], [-0.181, 4.969, -14.502], [-6.549, 7.658, -14.213], [-1.016, 7.407, -14.091], [-4.71, 10.502, -14.108], [-3.797, 5.575, -14.051], [-2.018, 2.908, -12.233], [0.004, 4.265, -12.091], [-1.803, 8.526, -12.006], [-6.097, 8.419, -11.898], [-3.999, 9.682, -11.94], [-3.939, 4.418, -11.918], [2.002, 7.091, -10.201], [-1.952, 7.134, -10.004], [-6.072, 6.993, -9.965], [0.003, 5.674, -10.065], [-4.073, 11.271, -10.033], [-3.963, 5.746, -9.916], [-1.99, 2.793, -8.089], [-6.05, 8.491, -8.013], [-1.992, 8.534, -7.997], [-0.006, 4.246, -8.056], [-4.042, 9.888, -8.015], [-3.979, 4.236, -8.003], [-4.015, 5.667, -6.022], [-2.007, 7.089, -6.022], [4.015, 5.667, -6.022], [-6.022, 7.089, -6.022], [0.0, 5.667, -6.022], [-2.007, 1.422, -6.022], [-2.007, 8.5, -4.015], [2.007, 2.833, -4.015], [-2.007, 2.833, -4.015], [-4.015, 4.245, -4.015], [-4.015, 9.911, -4.015], [0.0, 4.245, -4.015], [-4.015, 5.667, -2.007], [-2.007, 7.089, -2.007], [4.015, 5.667, -2.007], [-6.022, 7.089, -2.007], [0.0, 5.667, -2.007], [-2.007, 1.422, -2.007], [-2.007, 8.5, 0.0], [-6.022, 8.5, 0.0], [-2.007, 2.833, 0.0], [-4.015, 4.245, 0.0], [-4.015, 9.911, 0.0], [0.0, 4.245, 0.0], [-4.015, 5.667, 2.007], [-2.007, 7.089, 2.007], [4.015, 5.667, 2.007], [-6.022, 7.089, 2.007], [0.0, 5.667, 2.007], [-2.007, 1.422, 2.007], [-2.007, 8.5, 4.015], [-6.022, 8.5, 4.015], [-2.007, 2.833, 4.015], [-4.015, 4.245, 4.015], [-4.015, 9.911, 4.015], [0.0, 4.245, 4.015], [-4.015, 5.667, 6.022], [-2.007, 7.089, 6.022], [4.015, 5.667, 6.022], [-6.022, 7.089, 6.022], [0.0, 5.667, 6.022], [-2.007, 1.422, 6.022], [-4.079, 10.017, 8.025], [-4.015, 4.169, 8.074], [-0.079, 4.243, 8.127], [-6.078, 8.504, 8.113], [-2.124, 8.47, 8.08], [-2.079, 2.598, 8.179], [-3.186, 6.521, 9.3], [0.978, 6.074, 9.6], [-7.629, 5.869, 9.917], [-5.458, 7.183, 10.259], [-4.557, 4.59, 10.646], [-0.267, 7.832, 11.051], [-2.82, 9.403, 11.104], [-2.325, 5.267, 11.285], [1.499, 4.593, 11.652], [-0.622, 1.682, 11.713], [-6.603, 5.973, 12.508], [-4.72, 8.735, 12.491], [-2.517, 3.084, 12.61], [-0.411, 5.925, 12.632], [-1.509, 8.768, 13.357], [-3.579, 5.855, 13.48], [0.464, 3.12, 13.532], [2.466, 5.94, 13.622], [-3.664, 10.226, 14.348], [-5.664, 7.387, 14.376], [-1.619, 4.583, 14.436], [0.386, 7.427, 14.457], [-3.437, 7.964, 14.86], [-5.481, 5.116, 14.917], [-1.436, 2.337, 15.054], [0.56, 5.157, 15.068], [-3.554, 3.815, 15.902], [0.483, 0.938, 15.911], [-1.555, 6.64, 15.901], [2.497, 3.773, 15.905], [-4.537, 6.623, 16.801], [-0.53, 3.797, 16.899], [-2.546, 9.443, 16.808], [1.482, 6.634, 16.898], [-2.46, 5.155, 17.774], [-6.459, 7.973, 17.769], [-0.455, 7.991, 17.767], [-4.454, 10.807, 17.773], [-4.662, 4.584, 18.347], [-0.624, 1.736, 18.381], [-2.652, 7.414, 18.354], [1.382, 4.569, 18.379], [-2.561, 3.098, 19.281], [-6.571, 5.927, 19.286], [-0.551, 5.933, 19.282], [-4.562, 8.76, 19.283], [-3.565, 5.933, 20.227], [0.454, 3.094, 20.238], [-1.557, 8.768, 20.224], [2.461, 5.928, 20.236], [-1.639, 4.574, 21.145], [-5.654, 7.412, 21.149], [0.369, 7.41, 21.146], [-3.649, 10.244, 21.152], [-5.464, 5.153, 21.742], [-1.45, 2.31, 21.745], [-3.456, 7.988, 21.743], [0.558, 5.146, 21.743], [-3.542, 3.797, 22.651], [0.478, 0.956, 22.674], [-1.533, 6.631, 22.644], [2.48, 3.785, 22.675], [-4.55, 6.64, 23.601], [-0.532, 3.785, 23.603], [-2.539, 9.48, 23.606], [1.467, 6.616, 23.608]]}, "structure_relaxed_in_r2scan": {"lattice_angstrom": [[4.015, 5.667, 0.0], [-8.029, 5.667, 0.0], [4.814, -0.698, 42.818]], "species": ["Si", "Si", "Si", "Si", "Si", "Si", "Si", "Si", "Ti", "Ti", "Ti", "Ti", "Ti", "Ti", "Ti", "Ti", "As", "Ga", "As", "Ga", "As", "As", "Ga", "Ga", "Al", "As", "Al", "Al", "As", "As", "As", "As", "As", "Ga", "Ga", "Ga", "Al", "Al", "Al", "As", "As", "As", "Ga", "As", "Ga", "As", "Ga", "As", "Al", "Al", "Al", "As", "As", "As", "Ga", "As", "Ga", "As", "Ga", "As", "Al", "Al", "Al", "As", "As", "As", "Ga", "As", "Ga", "As", "Ga", "As", "Al", "Al", "Al", "As", "As", "As", "Ga", "As", "Ga", "As", "Ga", "As", "As", "As", "As", "Al", "Al", "Al", "Ga", "Ga", "Ga", "As", "Ti", "As", "As", "As", "As", "As", "Ti", "Ti", "Ti", "Ti", "Ti", "Ti", "Ti", "Ti", "Si", "Si", "Si", "Si", "Si", "Si", "Si", "Si", "Ti", "Ti", "Ti", "Ti", "Ti", "Ti", "Ti", "Ti", "Si", "Si", "Si", "Si", "Si", "Si", "Si", "Si", "Ti", "Ti", "Ti", "Ti", "Ti", "Ti", "Ti", "Ti", "Si", "Si", "Si", "Si", "Si", "Si", "Si", "Si", "Ti", "Ti", "Ti", "Ti", "Ti", "Ti", "Ti", "Ti"], "cartesian_positions_angstrom": [[-7.277, 5.862, -18.368], [-5.279, 8.692, -18.36], [-1.213, 5.858, -18.281], [-3.226, 2.974, -18.292], [-1.431, 8.124, -17.732], [0.539, 2.458, -17.754], [-3.45, 5.245, -17.745], [2.56, 5.323, -17.729], [-3.37, 9.464, -16.916], [-5.382, 6.623, -16.856], [-1.345, 3.831, -16.787], [0.649, 6.633, -16.608], [1.725, 3.762, -15.993], [-2.372, 6.59, -15.968], [-0.289, 0.978, -15.905], [-4.283, 3.741, -15.881], [-6.283, 4.992, -14.976], [-4.184, 8.066, -14.883], [-2.079, 2.498, -14.743], [-0.147, 4.983, -14.477], [-6.561, 7.583, -14.221], [-0.88, 7.357, -14.116], [-4.731, 10.517, -14.111], [-3.698, 5.629, -14.016], [-1.996, 2.911, -12.214], [0.044, 4.234, -12.078], [-1.774, 8.51, -12.054], [-6.068, 8.365, -11.917], [-3.98, 9.649, -11.953], [-3.926, 4.418, -11.901], [2.025, 7.071, -10.196], [-1.93, 7.127, -10.028], [-6.06, 6.98, -9.949], [0.019, 5.658, -10.067], [-4.045, 11.238, -10.043], [-3.948, 5.743, -9.906], [-1.977, 2.789, -8.096], [-6.043, 8.487, -8.018], [-1.979, 8.525, -8.018], [0.006, 4.249, -8.051], [-4.028, 9.883, -8.011], [-3.966, 4.238, -7.995], [-4.015, 5.667, -6.022], [-2.007, 7.089, -6.022], [4.015, 5.667, -6.022], [-6.022, 7.089, -6.022], [0.0, 5.667, -6.022], [-2.007, 1.422, -6.022], [-2.007, 8.5, -4.015], [2.007, 2.833, -4.015], [-2.007, 2.833, -4.015], [-4.015, 4.245, -4.015], [-4.015, 9.911, -4.015], [0.0, 4.245, -4.015], [-4.015, 5.667, -2.007], [-2.007, 7.089, -2.007], [4.015, 5.667, -2.007], [-6.022, 7.089, -2.007], [0.0, 5.667, -2.007], [-2.007, 1.422, -2.007], [-2.007, 8.5, 0.0], [-6.022, 8.5, 0.0], [-2.007, 2.833, 0.0], [-4.015, 4.245, 0.0], [-4.015, 9.911, 0.0], [0.0, 4.245, 0.0], [-4.015, 5.667, 2.007], [-2.007, 7.089, 2.007], [4.015, 5.667, 2.007], [-6.022, 7.089, 2.007], [0.0, 5.667, 2.007], [-2.007, 1.422, 2.007], [-2.007, 8.5, 4.015], [-6.022, 8.5, 4.015], [-2.007, 2.833, 4.015], [-4.015, 4.245, 4.015], [-4.015, 9.911, 4.015], [0.0, 4.245, 4.015], [-4.015, 5.667, 6.022], [-2.007, 7.089, 6.022], [4.015, 5.667, 6.022], [-6.022, 7.089, 6.022], [0.0, 5.667, 6.022], [-2.007, 1.422, 6.022], [-4.087, 10.003, 8.014], [-4.052, 4.187, 8.081], [-0.089, 4.233, 8.148], [-6.09, 8.491, 8.129], [-2.132, 8.474, 8.096], [-2.127, 2.626, 8.181], [-3.218, 6.573, 9.338], [0.962, 6.098, 9.603], [-7.713, 5.781, 9.973], [-5.483, 7.195, 10.263], [-4.536, 4.604, 10.697], [-0.24, 7.861, 11.075], [-2.8, 9.36, 11.099], [-2.298, 5.301, 11.266], [1.508, 4.616, 11.638], [-0.623, 1.719, 11.682], [-6.606, 5.981, 12.479], [-4.747, 8.696, 12.444], [-2.493, 3.105, 12.61], [-0.398, 5.943, 12.645], [-1.49, 8.783, 13.355], [-3.596, 5.828, 13.473], [0.481, 3.122, 13.551], [2.481, 5.962, 13.613], [-3.67, 10.224, 14.326], [-5.66, 7.377, 14.363], [-1.603, 4.594, 14.438], [0.402, 7.438, 14.466], [-3.433, 7.966, 14.853], [-5.495, 5.12, 14.924], [-1.427, 2.349, 15.073], [0.57, 5.173, 15.077], [-3.553, 3.833, 15.881], [0.478, 0.944, 15.904], [-1.549, 6.654, 15.885], [2.492, 3.776, 15.884], [-4.532, 6.628, 16.794], [-0.529, 3.813, 16.906], [-2.543, 9.45, 16.812], [1.483, 6.643, 16.904], [-2.458, 5.163, 17.754], [-6.452, 7.976, 17.748], [-0.452, 8.0, 17.75], [-4.447, 10.806, 17.753], [-4.654, 4.587, 18.332], [-0.608, 1.732, 18.368], [-2.645, 7.413, 18.338], [1.397, 4.565, 18.369], [-2.546, 3.097, 19.236], [-6.562, 5.928, 19.254], [-0.538, 5.933, 19.236], [-4.555, 8.757, 19.254], [-3.558, 5.934, 20.21], [0.469, 3.093, 20.224], [-1.546, 8.768, 20.209], [2.474, 5.926, 20.224], [-1.628, 4.573, 21.101], [-5.648, 7.412, 21.122], [0.379, 7.407, 21.104], [-3.642, 10.243, 21.122], [-5.463, 5.155, 21.712], [-1.447, 2.316, 21.711], [-3.451, 7.989, 21.708], [0.564, 5.149, 21.711], [-3.543, 3.8, 22.591], [0.468, 0.964, 22.632], [-1.539, 6.634, 22.587], [2.485, 3.793, 22.641], [-4.541, 6.638, 23.56], [-0.527, 3.791, 23.563], [-2.534, 9.473, 23.572], [1.485, 6.621, 23.574]]}}, {"contact_face": "(101)", "contact_strains_percent": [4.0, -2.1], "area_angstrom2": 91.0, "formula": "Al29As61Ga32Si36Ti43", "electron_barrier_eV": 0.88, "hole_barrier_eV": 0.86, "interface_energy_J_per_m2": 1.22, "k_mesh": [4, 2, 1], "largest_force_eV_per_angstrom": 0.087, "relaxation_settled": true, "thickest_mixed_layer_angstrom": 0.4, "contact_atoms": 79, "contact_atoms_over_3.6_angstrom_from_the_semiconductors": 49, "structure_from_the_learned_potential": {"lattice_angstrom": [[8.029, 0.0, 0.0], [0.0, 11.333, 0.0], [3.914, -3.77, 43.585]], "species": ["Ti", "Ti", "Si", "Ti", "Si", "Si", "Si", "Si", "Si", "Si", "Si", "Si", "Si", "Si", "Si", "Ti", "Ti", "Ti", "Ti", "Ti", "Ti", "Ti", "Ti", "Ti", "As", "As", "Ga", "As", "As", "As", "Ga", "Ga", "Ga", "Al", "As", "Al", "Al", "As", "As", "Al", "As", "As", "As", "As", "As", "Ga", "Ga", "Ga", "Ga", "Al", "Al", "Al", "Al", "As", "As", "As", "As", "Ga", "As", "Ga", "As", "Ga", "As", "Ga", "As", "Al", "Al", "Al", "Al", "As", "As", "As", "As", "Ga", "As", "Ga", "As", "Ga", "As", "Ga", "As", "Al", "Al", "Al", "Al", "As", "As", "As", "As", "Ga", "As", "Ga", "As", "Ga", "As", "Ga", "As", "Al", "Al", "Al", "Al", "As", "As", "As", "As", "Ga", "As", "Ga", "As", "Ga", "As", "Ga", "As", "As", "As", "As", "As", "Al", "Al", "Al", "Al", "Ga", "Ga", "Ga", "Ga", "As", "As", "As", "As", "As", "Al", "Al", "As", "Al", "As", "As", "Al", "Ga", "As", "Ga", "As", "Ga", "As", "As", "Ti", "Al", "Ga", "Ti", "Ti", "Ti", "Ti", "Ti", "Ti", "Ti", "Ti", "Ti", "Si", "Si", "Si", "Si", "Si", "Si", "Si", "Si", "Si", "Ti", "Ti", "Ti", "Si", "Si", "Si", "Ti", "Ti", "Ti", "Ti", "Ti", "Ti", "Ti", "Ti", "Ti", "Si", "Si", "Si", "Si", "Si", "Si", "Si", "Si", "Si", "Si", "Si", "Si", "Ti", "Ti", "Ti", "Ti", "Ti", "Ti", "Ti", "Ti", "Ti"], "cartesian_positions_angstrom": [[5.23, 6.712, -18.612], [5.229, 2.885, -18.596], [7.004, 8.591, -18.585], [5.225, 10.498, -18.586], [7.002, 4.803, -18.562], [7.04, 1.028, -18.546], [2.563, 6.699, -18.22], [2.514, 10.497, -18.189], [2.537, 2.913, -18.188], [3.843, 8.626, -17.491], [3.876, 4.799, -17.491], [3.829, 1.023, -17.411], [7.425, 6.709, -17.08], [7.462, 10.454, -17.055], [7.429, 2.914, -17.044], [1.182, 8.571, -17.078], [1.191, 4.813, -17.08], [1.182, 1.055, -16.932], [5.942, 8.62, -16.13], [5.967, 0.96, -16.086], [5.966, 4.813, -16.078], [3.542, 6.754, -15.756], [3.407, 2.937, -15.702], [3.26, 10.47, -15.657], [1.919, 8.422, -14.696], [2.052, 4.951, -14.711], [7.858, 11.596, -14.336], [5.586, 2.684, -14.279], [2.134, 1.167, -14.269], [5.724, 7.048, -14.139], [7.66, 4.932, -14.178], [5.358, 10.664, -14.131], [4.341, 4.99, -13.798], [2.0, 8.751, -12.286], [7.942, 10.033, -12.214], [1.993, 2.659, -12.146], [6.041, 8.416, -12.022], [4.15, 9.962, -12.069], [8.034, 4.11, -11.914], [5.959, 2.868, -11.831], [3.921, 4.143, -11.641], [1.986, 7.237, -10.206], [2.001, 1.333, -10.072], [6.06, 7.043, -10.016], [6.034, 1.344, -9.969], [8.022, 11.263, -10.065], [0.075, 5.681, -10.028], [4.035, 11.298, -9.999], [3.946, 5.794, -9.9], [2.009, 2.792, -8.058], [1.989, 8.492, -8.057], [6.033, 8.489, -8.022], [6.03, 2.853, -8.021], [0.033, 4.246, -8.036], [8.025, 9.896, -8.031], [4.011, 9.871, -8.017], [3.993, 4.25, -8.001], [8.029, 0.0, -6.022], [6.022, 7.089, -6.022], [8.029, 5.667, -6.022], [6.022, 1.422, -6.022], [4.015, 0.0, -6.022], [2.007, 7.089, -6.022], [4.015, 5.667, -6.022], [2.007, 1.422, -6.022], [6.022, 8.5, -4.015], [6.022, 2.833, -4.015], [2.007, 8.5, -4.015], [2.007, 2.833, -4.015], [8.029, 9.911, -4.015], [8.029, 4.245, -4.015], [4.015, 9.911, -4.015], [4.015, 4.245, -4.015], [8.029, 0.0, -2.007], [6.022, 7.089, -2.007], [8.029, 5.667, -2.007], [6.022, 1.422, -2.007], [4.015, 0.0, -2.007], [2.007, 7.089, -2.007], [4.015, 5.667, -2.007], [2.007, 1.422, -2.007], [6.022, 8.5, 0.0], [6.022, 2.833, 0.0], [2.007, 8.5, 0.0], [2.007, 2.833, 0.0], [8.029, 9.911, 0.0], [8.029, 4.245, 0.0], [4.015, 9.911, 0.0], [4.015, 4.245, 0.0], [8.029, 0.0, 2.007], [6.022, 7.089, 2.007], [8.029, 5.667, 2.007], [6.022, 1.422, 2.007], [4.015, 0.0, 2.007], [2.007, 7.089, 2.007], [4.015, 5.667, 2.007], [2.007, 1.422, 2.007], [6.022, 8.5, 4.015], [6.022, 2.833, 4.015], [2.007, 8.5, 4.015], [2.007, 2.833, 4.015], [8.029, 9.911, 4.015], [8.029, 4.245, 4.015], [4.015, 9.911, 4.015], [4.015, 4.245, 4.015], [8.029, 0.0, 6.022], [6.022, 7.089, 6.022], [8.029, 5.667, 6.022], [6.022, 1.422, 6.022], [4.015, 0.0, 6.022], [2.007, 7.089, 6.022], [4.015, 5.667, 6.022], [2.007, 1.422, 6.022], [0.027, 9.884, 7.976], [4.026, 4.226, 8.016], [8.004, 4.237, 8.044], [3.992, 9.908, 8.053], [2.004, 2.855, 8.03], [6.015, 8.508, 8.035], [6.013, 2.812, 8.026], [2.02, 8.451, 8.057], [0.059, 11.412, 9.871], [4.069, 5.599, 10.041], [3.928, 11.347, 10.052], [7.974, 5.66, 10.057], [6.011, 1.344, 10.004], [2.026, 6.955, 10.047], [5.984, 7.106, 10.069], [2.006, 1.532, 10.118], [0.058, 9.799, 11.644], [5.97, 8.674, 11.964], [6.151, 2.715, 12.003], [3.833, 9.919, 12.083], [2.099, 3.097, 12.071], [4.23, 4.278, 12.109], [7.996, 4.33, 12.126], [1.999, 8.294, 12.076], [0.146, 10.649, 13.854], [6.562, 1.343, 14.132], [6.761, 4.898, 14.271], [2.235, 6.735, 14.256], [2.78, 10.53, 14.318], [6.605, 8.391, 14.31], [2.286, 2.868, 14.557], [4.02, 4.872, 14.67], [4.161, 1.239, 15.002], [4.076, 8.398, 15.1], [0.956, 8.588, 15.69], [0.895, 1.028, 15.726], [0.988, 4.866, 15.731], [6.348, 10.493, 16.095], [6.34, 6.684, 16.145], [6.369, 2.947, 16.145], [3.205, 10.482, 17.019], [3.135, 6.68, 17.058], [3.151, 2.946, 17.108], [4.904, 4.814, 17.109], [4.97, 1.055, 17.278], [4.979, 8.594, 17.319], [0.497, 10.47, 17.436], [0.483, 6.724, 17.449], [0.487, 2.941, 17.462], [1.81, 8.601, 18.215], [1.794, 1.033, 18.22], [1.769, 4.826, 18.253], [7.169, 1.034, 18.622], [7.143, 4.829, 18.622], [7.167, 8.596, 18.641], [5.355, 2.961, 18.634], [5.337, 6.673, 18.64], [5.368, 10.493, 18.659], [3.908, 8.594, 19.687], [3.91, 1.045, 19.672], [3.891, 4.814, 19.665], [1.352, 10.477, 20.001], [1.343, 2.919, 20.008], [1.344, 6.727, 20.006], [6.148, 10.483, 21.073], [6.142, 2.93, 21.058], [6.142, 6.707, 21.061], [7.938, 8.599, 21.088], [7.94, 1.035, 21.075], [7.938, 4.823, 21.071], [3.473, 10.485, 21.434], [3.471, 2.93, 21.427], [3.472, 6.707, 21.43], [4.774, 8.595, 22.216], [4.769, 1.041, 22.206], [4.765, 4.818, 22.2], [0.322, 10.481, 22.547], [0.309, 2.931, 22.536], [0.314, 6.71, 22.546], [2.111, 8.592, 22.589], [2.106, 1.04, 22.573], [2.102, 4.819, 22.566], [6.902, 8.595, 23.622], [6.906, 1.027, 23.594], [6.896, 4.831, 23.595], [4.328, 10.486, 23.973], [4.325, 2.927, 23.961], [4.324, 6.702, 23.967]]}, "structure_relaxed_in_r2scan": {"lattice_angstrom": [[8.029, 0.0, 0.0], [0.0, 11.333, 0.0], [3.977, -3.77, 43.582]], "species": ["Ti", "Ti", "Si", "Ti", "Si", "Si", "Si", "Si", "Si", "Si", "Si", "Si", "Si", "Si", "Si", "Ti", "Ti", "Ti", "Ti", "Ti", "Ti", "Ti", "Ti", "Ti", "As", "As", "Ga", "As", "As", "As", "Ga", "Ga", "Ga", "Al", "As", "Al", "Al", "As", "As", "Al", "As", "As", "As", "As", "As", "Ga", "Ga", "Ga", "Ga", "Al", "Al", "Al", "Al", "As", "As", "As", "As", "Ga", "As", "Ga", "As", "Ga", "As", "Ga", "As", "Al", "Al", "Al", "Al", "As", "As", "As", "As", "Ga", "As", "Ga", "As", "Ga", "As", "Ga", "As", "Al", "Al", "Al", "Al", "As", "As", "As", "As", "Ga", "As", "Ga", "As", "Ga", "As", "Ga", "As", "Al", "Al", "Al", "Al", "As", "As", "As", "As", "Ga", "As", "Ga", "As", "Ga", "As", "Ga", "As", "As", "As", "As", "As", "Al", "Al", "Al", "Al", "Ga", "Ga", "Ga", "Ga", "As", "As", "As", "As", "As", "Al", "Al", "As", "Al", "As", "As", "Al", "Ga", "As", "Ga", "As", "Ga", "As", "As", "Ti", "Al", "Ga", "Ti", "Ti", "Ti", "Ti", "Ti", "Ti", "Ti", "Ti", "Ti", "Si", "Si", "Si", "Si", "Si", "Si", "Si", "Si", "Si", "Ti", "Ti", "Ti", "Si", "Si", "Si", "Ti", "Ti", "Ti", "Ti", "Ti", "Ti", "Ti", "Ti", "Ti", "Si", "Si", "Si", "Si", "Si", "Si", "Si", "Si", "Si", "Si", "Si", "Si", "Ti", "Ti", "Ti", "Ti", "Ti", "Ti", "Ti", "Ti", "Ti"], "cartesian_positions_angstrom": [[5.238, 6.718, -18.62], [5.227, 2.887, -18.592], [7.001, 8.594, -18.591], [5.229, 10.501, -18.59], [6.986, 4.801, -18.566], [7.032, 1.035, -18.557], [2.576, 6.706, -18.23], [2.53, 10.501, -18.217], [2.551, 2.909, -18.187], [3.864, 8.625, -17.489], [3.896, 4.813, -17.481], [3.832, 1.007, -17.39], [7.439, 6.715, -17.082], [7.471, 10.452, -17.038], [7.466, 2.928, -17.048], [1.201, 8.59, -17.118], [1.201, 4.823, -17.111], [1.182, 1.05, -16.984], [5.963, 8.614, -16.096], [5.987, 0.998, -16.091], [5.976, 4.802, -16.065], [3.545, 6.781, -15.765], [3.42, 2.946, -15.707], [3.248, 10.396, -15.641], [1.868, 8.411, -14.687], [2.028, 4.969, -14.719], [7.837, 11.608, -14.31], [5.629, 2.689, -14.271], [2.118, 1.159, -14.27], [5.729, 7.018, -14.128], [7.668, 4.949, -14.161], [5.357, 10.706, -14.183], [4.29, 4.982, -13.812], [2.01, 8.749, -12.29], [7.952, 10.018, -12.157], [1.982, 2.642, -12.17], [6.044, 8.41, -12.039], [4.156, 9.966, -12.098], [8.037, 4.118, -11.892], [5.961, 2.874, -11.828], [3.911, 4.126, -11.643], [1.995, 7.239, -10.199], [2.0, 1.341, -10.069], [6.058, 7.045, -10.019], [6.036, 1.344, -9.965], [8.024, 11.265, -10.039], [0.079, 5.692, -10.02], [4.034, 11.302, -10.02], [3.949, 5.786, -9.908], [2.01, 2.801, -8.062], [1.996, 8.495, -8.061], [6.033, 8.491, -8.029], [6.029, 2.858, -8.028], [0.031, 4.254, -8.028], [8.028, 9.897, -8.011], [4.014, 9.883, -8.022], [3.996, 4.257, -7.994], [8.029, 0.0, -6.022], [6.022, 7.089, -6.022], [8.029, 5.667, -6.022], [6.022, 1.422, -6.022], [4.015, 0.0, -6.022], [2.007, 7.089, -6.022], [4.015, 5.667, -6.022], [2.007, 1.422, -6.022], [6.022, 8.5, -4.015], [6.022, 2.833, -4.015], [2.007, 8.5, -4.015], [2.007, 2.833, -4.015], [8.029, 9.911, -4.015], [8.029, 4.245, -4.015], [4.015, 9.911, -4.015], [4.015, 4.245, -4.015], [8.029, 0.0, -2.007], [6.022, 7.089, -2.007], [8.029, 5.667, -2.007], [6.022, 1.422, -2.007], [4.015, 0.0, -2.007], [2.007, 7.089, -2.007], [4.015, 5.667, -2.007], [2.007, 1.422, -2.007], [6.022, 8.5, 0.0], [6.022, 2.833, 0.0], [2.007, 8.5, 0.0], [2.007, 2.833, 0.0], [8.029, 9.911, 0.0], [8.029, 4.245, 0.0], [4.015, 9.911, 0.0], [4.015, 4.245, 0.0], [8.029, 0.0, 2.007], [6.022, 7.089, 2.007], [8.029, 5.667, 2.007], [6.022, 1.422, 2.007], [4.015, 0.0, 2.007], [2.007, 7.089, 2.007], [4.015, 5.667, 2.007], [2.007, 1.422, 2.007], [6.022, 8.5, 4.015], [6.022, 2.833, 4.015], [2.007, 8.5, 4.015], [2.007, 2.833, 4.015], [8.029, 9.911, 4.015], [8.029, 4.245, 4.015], [4.015, 9.911, 4.015], [4.015, 4.245, 4.015], [8.029, 0.0, 6.022], [6.022, 7.089, 6.022], [8.029, 5.667, 6.022], [6.022, 1.422, 6.022], [4.015, 0.0, 6.022], [2.007, 7.089, 6.022], [4.015, 5.667, 6.022], [2.007, 1.422, 6.022], [0.027, 9.892, 7.975], [4.026, 4.23, 8.01], [7.998, 4.238, 8.03], [3.988, 9.917, 8.046], [2.003, 2.855, 8.039], [6.013, 8.52, 8.032], [6.007, 2.805, 8.034], [2.018, 8.456, 8.058], [0.056, 11.394, 9.893], [4.07, 5.601, 10.034], [3.909, 11.34, 10.06], [7.954, 5.662, 10.038], [5.996, 1.326, 10.003], [2.014, 6.943, 10.025], [5.975, 7.119, 10.049], [1.992, 1.533, 10.122], [0.065, 9.788, 11.679], [5.96, 8.687, 11.946], [6.122, 2.702, 11.997], [3.808, 9.905, 12.08], [2.088, 3.104, 12.08], [4.212, 4.276, 12.085], [7.964, 4.314, 12.091], [1.99, 8.26, 12.068], [0.159, 10.656, 13.896], [6.557, 1.365, 14.121], [6.777, 4.926, 14.227], [2.207, 6.759, 14.257], [2.786, 10.565, 14.327], [6.496, 8.317, 14.288], [2.3, 2.91, 14.56], [4.042, 4.917, 14.693], [4.152, 1.242, 15.015], [4.024, 8.426, 15.114], [0.878, 8.593, 15.722], [0.876, 1.065, 15.754], [0.972, 4.86, 15.768], [6.33, 10.467, 16.066], [6.338, 6.645, 16.144], [6.378, 2.984, 16.135], [3.183, 10.486, 17.052], [3.131, 6.702, 17.059], [3.153, 2.925, 17.105], [4.881, 4.812, 17.139], [4.973, 1.041, 17.276], [4.959, 8.603, 17.314], [0.488, 10.487, 17.438], [0.47, 6.718, 17.469], [0.471, 2.943, 17.487], [1.79, 8.603, 18.219], [1.792, 1.038, 18.23], [1.783, 4.824, 18.265], [7.164, 1.032, 18.63], [7.134, 4.83, 18.633], [7.165, 8.607, 18.64], [5.361, 2.95, 18.644], [5.34, 6.684, 18.648], [5.375, 10.49, 18.668], [3.907, 8.598, 19.689], [3.915, 1.044, 19.682], [3.903, 4.815, 19.68], [1.366, 10.482, 20.0], [1.36, 2.922, 20.011], [1.362, 6.726, 20.008], [6.173, 10.486, 21.086], [6.165, 2.933, 21.067], [6.164, 6.712, 21.065], [7.949, 8.601, 21.085], [7.951, 1.036, 21.075], [7.95, 4.826, 21.073], [3.495, 10.486, 21.43], [3.489, 2.93, 21.423], [3.489, 6.708, 21.425], [4.803, 8.597, 22.222], [4.798, 1.042, 22.216], [4.795, 4.82, 22.214], [0.36, 10.482, 22.552], [0.348, 2.929, 22.544], [0.353, 6.714, 22.549], [2.131, 8.597, 22.581], [2.127, 1.041, 22.57], [2.12, 4.818, 22.563], [6.946, 8.603, 23.62], [6.944, 1.024, 23.604], [6.938, 4.832, 23.598], [4.388, 10.492, 23.975], [4.375, 2.925, 23.964], [4.374, 6.706, 23.958]]}}], "notes_on_the_results": {"notes": ["in cell 1 the two interfaces together are rich in the semiconductor's anions, as the search could choose among a face's endings and add atoms; a real contact with fewer to draw on could have another barrier", "the search could add or remove atoms at the chemical potentials given, as if from a reservoir, and the interface energy includes what that gained; had the two crystals been their only source, with pure elements left over or the alloy's proportions shifted, the same cells would give 1.91 J/m², or less if those elements reacted in turn"]}, "run_times": ["structure search with the learned potential PET-MAD, 4 runs (133 to 201 atoms): 508 to 823 s each on 16 vCPUs (AMD EPYC, Intel Xeon).", "r²SCAN relaxation in our DFT code, 2 runs (156 to 201 atoms): 269 to 349 s each on 16 vCPUs (AMD EPYC).", "r²SCAN single point in our DFT code (156 atoms): 1,321 s on 16 vCPUs (AMD EPYC).", "r²SCAN single point in our DFT code (201 atoms): 237 s on 60 vCPUs (Intel Xeon)."]}